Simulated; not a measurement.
{"formula": "Fe2B7", "space_group": "Pbam", "property": "surface energy and work function", "of": {"face": "(1 1 0)", "terminations": ["Fe2B2, with Fe2B2 at 0.41 Å and B at 0.75 Å beneath it as cut", "FeB3, with 4 B at 0.53 Å beneath it as cut"]}, "method": {"name": "r²SCAN on a slab", "program": "dft", "known_error": "In our r²SCAN tests on four faces of Fe and Ni, work functions were 0.25 to 1.0 eV too low, and Fe's mean surface energy matched measurement; other magnets' are untested."}, "notes": ["Those differ slightly, which adds to the error of any difference between the runs, and can by itself fail a check.", "The slab was started in the crystal's magnetic order, and no other was tried at the face.", "The surface stress is rough: in our test on one face of a metal, it went from 0.8 to 1.9 N/m with the mesh and the thickness.", "The moments are sizes, for each element's outermost atoms, however deep those lie. Each is within a sphere whose radius is about 0.4 of its atom's shortest bond, so a change in that bond at the face changes the value by that alone.", "The slab's two sides differ, so its energy and stress are their means, and any pair of numbers is in the order of the terminations.", "The slab is bare and stoichiometric. A learned potential (PET-OMat) chose its cut and starting positions, from which r²SCAN relaxed it, with its middle held. A reconstruction may have been missed, and no other thickness was tried.", "The remaining notes are on the crystal's structure and ground state.", "The measured crystal that matches it was made under high pressure, and may be only metastable at normal pressure.", "r²SCAN puts the magnetic metals Cr, Fe and Co too low in energy beside many of their compounds, so one that has been made can seem unstable, most of all where that element is among its competing phases.", "r²SCAN can give a metal moments that are too large, or that the real one lacks, and can choose the wrong order."], "caution": "The crystal's structure or ground state is in some doubt; see the notes after the results.", "structure": {"cell": {"a": 10.579, "b": 16.985, "c": 2.867}, "sites": [["Fe", "4g", 0.0319, 0.2216, 0], ["Fe", "4g", 0.11, 0.9667, 0], ["Fe", "4h", 0.1784, 0.6215, 0.5], ["Fe", "4h", 0.2336, 0.3843, 0.5], ["B", "4g", 0.0573, 0.5537, 0], ["B", "4g", 0.1004, 0.4451, 0], ["B", "4g", 0.1383, 0.838, 0], ["B", "4g", 0.1444, 0.7195, 0], ["B", "4g", 0.2078, 0.1792, 0], ["B", "4g", 0.2125, 0.2884, 0], ["B", "4g", 0.2116, 0.5223, 0], ["B", "4h", 0.0254, 0.3992, 0.5], ["B", "4h", 0.0375, 0.0478, 0.5], ["B", "4h", 0.0445, 0.7008, 0.5], ["B", "4h", 0.0533, 0.8685, 0.5], ["B", "4h", 0.1082, 0.302, 0.5], ["B", "4h", 0.124, 0.1404, 0.5], ["B", "4h", 0.194, 0.0367, 0.5]], "relaxed_in": "r²SCAN", "starting_structure": "a measured one from the Crystallography Open Database", "slab": {"atoms": 144, "thickness_A": 18.0, "surface_cell": {"a": 2.87, "b": 20.01, "gamma": 90.0}}}, "values": {"mean_surface_energy_J_per_m2": 3.02, "work_function_eV": [4.71, 5.54], "mean_tensile_surface_stress_averaged_over_directions_N_per_m": 4.2, "outer_atoms_move_out_from_slab_middle_A": [{"B": {"least": -0.34, "greatest": -0.23}, "Fe": {"least": -0.28, "greatest": 0.05}}, {"Fe": 0.02, "B": {"least": -0.24, "greatest": 0.04}}], "moment_within_spheres_of_topmost_atoms_μB": [{"Fe": 2.46}, {"Fe": 2.41}], "their_moment_within_spheres_in_the_crystal_μB": [{"Fe": 1.23}, {"Fe": 1.25}]}, "ground_state": {"method": "r²SCAN", "program": "dft", "energy_above_hull_meV_per_atom": 15, "magnetic_order": "antiferromagnetic", "kind_of_order_is_decided_in_this_method": false}, "notes_on_the_results": {"notes": ["The cut breaks 38.4 Fe–B (2.00 to 2.28 Å), 20.9 B–B (1.67 to 2.01 Å) and 5.2 Fe–Fe (2.59 to 2.60 Å) bonds per nm², for the two new faces together.", "Another cut of this face gives 3.05 J/m², as the mean of its two sides.", "The remaining notes are on the crystal's structure and ground state.", "The magnetic order is undecided, since the lowest states are too close to rank with confidence.", "Against the structure on which the magnetic orders were first compared, the lowest one's relaxation shifts atoms by up to 0.10 Å."]}, "run_times": {"this_property": ["The learned potential PET-OMat, first guess at the structure, which DFT may not use (72 atoms): 25 s on 4 vCPUs (AMD EPYC).", "The learned potential PET-OMat, screening and relaxations of candidate slabs, 5 runs: from 10 s (at most 96 atoms) to 4.8 min (at most 200 atoms, 2 faces) on 16 vCPUs, summing to 11 min.", "r²SCAN relaxation in a fixed cell, 3 runs (72 atoms, spin-polarised, cell with vacuum): from 2.5 min (39 k-points, 7 steps) to 4.9 min (52 k-points, 6 steps) on 16 vCPUs (AMD EPYC), summing to 12 min.", "r²SCAN single point, 8 runs (spin-polarised): from 2.7 min (72 atoms, 76 k-points, cell with vacuum) to 16 min (144 atoms, 57 k-points, cell with vacuum) on 16 vCPUs (AMD EPYC), summing to 66 min.", "r²SCAN relaxation in a fixed cell, 2 runs (144 atoms, 26 k-points, spin-polarised, cell with vacuum): 4.1 h (6 steps) and 5.1 h (8 steps) on 16 vCPUs (AMD EPYC).", "Together these used 173 vCPU-hours.", "These runs were for 5 cuts of its faces together."]}}